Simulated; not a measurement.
{"formula": "PrAlO3", "space_group": "R-3c", "property": "the electronic and static permittivities, Born charges and optical vibrations at Γ", "method": {"name": "the dielectric response, starting from the crystal as relaxed in r²SCAN", "program": "our DFT code", "run_in": "r²SCAN", "as_run": ["Our DFT code calculated the response to a field and the vibrations at Γ by perturbation theory in r²SCAN, for the relaxed crystal."], "by_quantity": ["birefringence: r²SCAN, of the electrons alone, at long wavelengths; in size", "refractive index: r²SCAN, of the electrons alone, at long wavelengths"], "in_general": "Perturbation theory gives the electronic permittivity and, except in most magnets, the Born charges. Where it can't take the ground state's functional, another stands in. Harmonic vibrations give the ions' part. Against measurements, r²SCAN's electronic permittivity was typically 5% off (HSE06's 2%), at worst 31% high or 66% low, and the top frequency 3%. Across 120 crystals, r²SCAN's static permittivity was typically 4% off below 20, and 21% above. Our DFT code gives the electrons' response and force constants. A repeat uses VASP. Our own scripts take slopes where runs give only forces or Berry phases, impose symmetry and sum rules, find the modes, and apply Gonze and Lee's formulas.", "caveats": ["Our PAW files hold the 4f electrons of Pr in the core, as those of a trivalent ion, so its 4f moments and levels are left out unless a method treats that shell by name."]}, "notes": ["Our DFT code calculated the response to a field and the vibrations at Γ by perturbation theory in r²SCAN, for the relaxed crystal."], "values": {"electronic_permittivity": 4.3, "static_permittivity": 23.6, "refractive_index": 2.073, "birefringence": 0.021, "lowest_optical_vibration_at_Γ_in_cm⁻¹": 54, "highest_vibration_at_Γ_without_the_longitudinal_shift_in_cm⁻¹": 770, "highest_vibration_at_Γ_with_the_longitudinal_shift_in_cm⁻¹": 770}, "structure": {"cell": {"a": 5.353, "c": 12.996}, "sites": [["Pr", "6a", 0, 0, 0.25], ["Al", "6b", 0, 0, 0], ["O", "18e", 0.4586, 0, 0.25]], "relaxed_in": "r²SCAN", "starting_structure": "a calculated one from the Materials Project"}, "notes_on_the_results": {"notes": ["Electronic permittivity ε∞, with the ions held: 4.33 in the plane of a and b and 4.24 along c, with a mean of 4.30. Well below the gap and above the vibrations, the mean gives a refractive index of 2.073, and the birefringence is 0.021, with the lower index for a field along c.", "Born charges in e, as means over directions: Pr +4.27, Al +2.96, O −2.41.", "Static permittivity, with the ions free and the cell held: 21.1 in the plane of a and b and 28.8 along c, with a mean of 23.6. Of the 19.3 that the ions add to the mean, 7.91 comes from the vibration at 198 cm⁻¹ (kinetic energy 52% O, 33% Pr and 15% Al), 6.80 from that at 159 cm⁻¹ (54% O, 34% Pr and 12% Al) and 3.04 from that at 433 cm⁻¹ (64% Al and 36% O). The polar vibrations' mean frequency, weighted by what each adds and taken over inverse squares, is 198 cm⁻¹.", "Optical vibrations at Γ, without the longitudinal shift, run from 54 to 770 cm⁻¹, and number 27. The lowest one's kinetic energy is 90% O, and the highest one's 100% O. With the field that a long polar wave brings, the polar vibrations reach 741 cm⁻¹ at most, so the highest frequency is still the 770 of one that isn't polar."]}, "run_times": {"this_calculation": ["Our DFT code, r²SCAN DFPT Γ-point phonons, permittivity and Born charges with their ground state (10 atoms, 108 k-points, 144-point k-mesh for the field's response in a reduced basis): 59 s on 16 vCPUs (AMD EPYC)."]}}